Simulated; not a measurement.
{"formula": "C16H14N2NiO5", "space_group": "P-1", "property": "Bader charges", "method": {"name": "r²SCAN+rVV10, with Bader's analysis of the density", "program": "our DFT code", "known_error": "In our tests on over 100 crystals, our DFT code's and VASP's mean charges of an element differed by 0.01 e in the median, and by about 0.3 e at most, in perchlorates, where our DFT code's match a calculation with all the electrons."}, "notes": ["Sites are numbered by element in the order of the structure's list, and are given only where an element's atoms differ by 0.05 e or more.", "A Bader charge is not an oxidation state: in a salt it's usually smaller, and in an alloy it also counts how the atoms share the space.", "Our own script averages the atoms' charges, and gives any maximum of the density on a bond between two like atoms of a non-metal or metalloid to those atoms.", "The remaining notes are on the crystal's structure and ground state.", "Without a U, the gap in r²SCAN+rVV10 of a compound with moments on an open d shell can be several times too narrow.", "r²SCAN+rVV10 can choose the wrong magnetic order, or give one to a crystal that really has none."], "caution": "The crystal's structure or ground state is in some doubt; see the notes after the results.", "structure": {"cell": {"a": 7.387, "b": 10.018, "c": 10.213, "alpha": 96.27, "beta": 106.23, "gamma": 101.58}, "sites": [["N", "2i", 0.0148, 0.305, 0.1304], ["N", "2i", 0.3896, 0.3887, 0.2774], ["H", "2i", 0.0287, 0.2441, 0.7976], ["H", "2i", 0.0885, 0.097, 0.5872], ["H", "2i", 0.1787, 0.0989, 0.955], ["H", "2i", 0.1746, 0.4088, 0.5325], ["H", "2i", 0.2039, 0.8725, 0.5433], ["H", "2i", 0.224, 0.8496, 0.9834], ["H", "2i", 0.2605, 0.1296, 0.754], ["H", "2i", 0.3154, 0.8328, 0.3409], ["H", "2i", 0.3172, 0.4387, 0.9351], ["H", "2i", 0.3602, 0.0267, 0.5401], ["H", "2i", 0.3462, 0.6552, 0.6441], ["H", "2i", 0.3903, 0.1127, 0.0591], ["H", "2i", 0.3632, 0.2312, 0.5474], ["H", "2i", 0.4473, 0.6944, 0.0279], ["Ni", "2i", 0.2159, 0.1944, 0.206], ["C", "2i", 0.0246, 0.9536, 0.7143], ["C", "2i", 0.0287, 0.4609, 0.8363], ["C", "2i", 0.0591, 0.6813, 0.2224], ["C", "2i", 0.0857, 0.4417, 0.1836], ["C", "2i", 0.17, 0.0481, 0.6671], ["C", "2i", 0.1709, 0.7396, 0.9433], ["C", "2i", 0.2255, 0.5113, 0.916], ["C", "2i", 0.2505, 0.724, 0.2984], ["C", "2i", 0.287, 0.4867, 0.2618], ["C", "2i", 0.2963, 0.6504, 0.9686], ["C", "2i", 0.2948, 0.9706, 0.6082], ["C", "2i", 0.3275, 0.4357, 0.5915], ["C", "2i", 0.3698, 0.6276, 0.3203], ["C", "2i", 0.4224, 0.5731, 0.6533], ["C", "2i", 0.4319, 0.3358, 0.602], ["C", "2i", 0.4524, 0.9349, 0.7203], ["O", "2i", 0.0067, 0.0089, 0.1721], ["O", "2i", 0.0705, 0.1619, 0.3594], ["O", "2i", 0.2874, 0.1643, 0.0279], ["O", "2i", 0.4214, 0.1122, 0.3209], ["O", "2i", 0.4464, 0.9508, 0.8421]], "relaxed_in": "r²SCAN+rVV10", "starting_structure": "a measured one from the Crystallography Open Database"}, "values": {"mean_charges_e": {"N": -1.32, "H": 0.16, "Ni": 1.31, "C": 0.34, "O": -1.26}, "charges_of_unlike_sites_e": {"H1": 0.09, "H2": 0.06, "H3": 0.64, "H4": 0.08, "H5": 0.04, "H6": 0.13, "H7": 0.03, "H8": 0.09, "H9": 0.08, "H10": 0.05, "H11": 0.09, "H12": 0.64, "H13": 0.13, "H14": 0.1, "C1": 1.66, "C2": 0.0, "C3": -0.03, "C4": 0.51, "C5": 0.0, "C6": 0.59, "C7": -0.04, "C8": -0.03, "C9": 0.51, "C10": -0.01, "C11": -0.02, "C12": -0.02, "C13": -0.01, "C14": 0.57, "C15": -0.02, "C16": 1.71}, "mean_basin_volumes_Å3": {"N": 12.7, "H": 5.6, "Ni": 9.2, "C": 9.3, "O": 16.1}}, "ground_state": {"method": "r²SCAN+rVV10", "program": "our DFT code", "energy_above_hull_meV_per_atom": 148, "magnetic_order": "antiferromagnetic", "kind_of_order_is_decided_in_this_method": false}, "notes_on_the_results": {"notes": ["The basins leave out 2% of the cell, where the density is under 0.001 electrons per bohr³.", "The remaining notes are on the crystal's structure and ground state.", "Its volume ends 6% smaller than in the measured structure from which it began. The calculation leaves out thermal and zero-point expansion.", "The magnetic order is undecided, since the lowest states are too close to rank with confidence."]}, "run_times": {"this_property": ["Our DFT code, r²SCAN+rVV10 single point with Bader charges (76 atoms, 60 k-points, spin-polarised): 4.7 min on 16 vCPUs (AMD EPYC)."]}}